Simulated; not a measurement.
{"reaction": "[Mn(H₂O)₆]³⁺ + C₄H₄O₆²⁻ ⇌ [Mn(C₄H₄O₆)(H₂O)₄]⁺ + 2 H₂O", "what": "Binding of C₄H₄O₆²⁻, to give Mn(III) with 1 × L-tartrate, at a net charge of +1", "ligand": {"name": "L-tartrate", "as_a_neutral_molecule": "C₄H₆O₆", "SMILES_without_its_movable_protons,_and_with_its_donors_numbered": "[O-:2]C(=[O:3])[C@H]([O-:1])[C@@H]([O-:6])C([O-:4])=[O:5]"}, "about": "An equilibrium in water at 25 °C and infinite dilution, of the sort that decides what wet etches, cleans and polishes dissolve and keep in solution. A complex here has one central atom, and is given in its lowest form found, with whatever number of bound waters that has. Ions and ligands are crossed to fill series, so many of these species would really precipitate, polymerise or react further, or form too slowly to be seen, and none of that is considered.", "series": ["Binding of C₄H₄O₆²⁻, to give M(III) with 1 × L-tartrate, at a net charge of +1", "Binding of L, with a charge of −2, to give Mn(III) with 1 × L, at a net charge of +1", "Binding of C₄H₄O₆²⁻, to give Mn(III) with n × L-tartrate, at a net charge of +3 − 2n"], "method": {"solvent": "There are two models of the water, both inside a continuum. The fuller one gives each solute 12 explicit outer waters, beyond any that are bound to its centre. The other has no outer waters. The continuum has no hydrogen bonds, and hydrates small or highly charged ions too weakly, so without outer waters a reaction that neutralises charge is often too favourable by many powers of ten.", "structures": "The learned potential OrbMol-v2, with a cheap continuum and corrections from DFT, searched the number of bound waters, the donors, the protons' places, the shape and the conformation. The lowest forms were then relaxed in B3LYP-D4 by PySCF, in C-PCM water with SMD's radii, with def2-SVP on H to F, def2-TZVP on heavier atoms (less the main groups' f functions), and diffuse functions on N, chalcogens and halogens. They were ranked by their free energy in ωB97M-V, the main method, less 8 kJ/mol for each bound water, which is our estimate of its gain from outer waters. The lowest was given outer waters, as were any close second and any likely form with one or two more bound waters, which may last only among outer ones. The lowest of those was then taken, by that method and the potential's vibrations, or by DFT's own where those were in doubt. It's used in every method. The model with no outer waters uses the form from which that cluster was begun, which needn't be its own lowest. Except under its clusters, a species is described below as it is with no outer waters.", "outer_waters": "The learned potential searched about 250 arrangements of the outer waters on that form, and B3LYP-D4 relaxed the whole of the likeliest cluster in which the solute keeps its protons and ligands. Its vibrations are from one-sided differences of DFT's forces, less the potential's estimate of their anharmonic error. A solute X has the chemical potential of X(H₂O)₁₂, less that of (H₂O)₁₂ at a twelfth of the liquid's concentration. One minimum so stands for the liquid's many arrangements. Bound waters may come off as it relaxes, which leaves more than 12 outer ones, and those further ones are subtracted at water's own chemical potential. The solute's conformation isn't searched again among the waters, so it may keep an inner hydrogen bond that they would really open. A free ligand, or an ion with only water's ligands, usually has the mean of two or three independent searches. Any CCSD(T) value with outer waters is ωB97M-V's, plus what CCSD(T) changes in the reaction without them, in which each proton is for this counted as H₃O⁺ less H₂O. There is none if a species has another form among the waters.", "free_energies": "All methods share the terms for nuclear motion: a rigid rotor with B3LYP-D4's unscaled harmonic vibrations, from differences of its forces, with Grimme's free-rotor entropy for modes under about 100 cm⁻¹. Small imaginary wavenumbers, which waters' nearly free turns often give, count as real. The terms include the spin's multiplicity and the symmetry number, which for a complex and its clusters is that of its donors on the nearest ideal polyhedron, halved if it's chiral and its ligand isn't. A linear complex has the whole molecule's, if that is larger. Other forms, conformers and orbital degeneracy aren't counted. Solutes are at 1 mol/L, and water is the pure liquid.", "stand_ins": "So it searched again, with a closed-shell element standing in for the centre, for the forms of [Mn(C₄H₄O₆)(H₂O)₄]⁺. DFT relaxed both results with the real element, and the second was taken if it was clearly lower or a new form.", "energies": "Final energies are single points by PySCF, in the def2-TZVPD basis with density fitting, in SMD's continuum of water at 25 °C, with SMD18's radii for Br and I and at least 2 Å for each metal. Elements past Kr have def2's scalar-relativistic core potentials, and there is no other relativity, no spin–orbit coupling and no counterpoise correction. The second continuum is C-PCM, with 1.2 times the van der Waals radii (1.32 Å for H, and at least 2.4 Å for metals) and no surface tensions. The values in a vacuum are on the same structures. There most ions with two or more negative charges don't bind their last electrons, which only the basis holds in. Open shells are unrestricted. Several fillings of the centre's open shell were tried where its levels lie close.", "water": "With outer waters, a water molecule's chemical potential is the step from (H₂O)₁₂ to (H₂O)₁₃, by the means of about 16 searches of each. Without them, it's that of one molecule in the continuum, at 55.34 mol/L.", "properties": "Charges, spins and Wiberg's bond orders are of ωB97M-V's orbitals in SMD, in intrinsic atomic orbitals that are built on the free atoms' Hartree–Fock orbitals. The frontier levels are that calculation's too, where the lowest empty one is often a diffuse state, and the dipole is about the centre of mass.", "tests": "Of 464 species that were searched again with twice the starts, 13 came out over 14 kJ/mol lower with outer waters, which is 2.5 powers of ten in a constant, and 13 as much higher. The largest fall was 25 kJ/mol. Of 925 searches of outer waters on ions that had several, 1 ended over 25 kJ/mol above their middle one, or the lower of two. Such a stray is left out, but wouldn't be noticed in a complex with a ligand, which nearly always has only one. In 189 reactions with no outer waters, ωB97M-V/def2-QZVPPD was 2.9 kJ/mol from the main method on average (4.2% of their free energies' mean size). In 189 reactions with no outer waters, ωB97M-V by Psi4 was 0.9 kJ/mol from the main method on average (1.3% of their free energies' mean size).", "runs": "The runs below include those on rival forms, whose warnings needn't apply to the forms that are used."}, "results": [{"model": "with 12 outer waters", "equation": "[Mn(H₂O)₆]³⁺ + C₄H₄O₆²⁻ ⇌ [Mn(C₄H₄O₆)(H₂O)₄]⁺ + 2 H₂O", "known_error": "Against 553 binding constants that were measured, or follow from measured constants, ωB97M-V's values with 12 outer waters were 2.5 powers of ten off on average (50% of their mean size), with a mean error of +1.8. The other methods' average misses were: PBE0-D3(BJ) 3.3, r²SCAN-D4 2.9, CCSD(T) 2.5 (on 131). Between like-charged cases that differ only in the ion or the ligand, the 2741 changes were off by 67% of their measured mean size, and 92% of the 1754 of a power of ten or more had the right sign. Within one oxidation state, the 2708 changes were off by 67% of their measured mean size, and 92% of the 1736 of a power of ten or more had the right sign. The check of ωB97M-V, whose marks were 2 powers of ten, 50% and 85%, was missed. For the 80 with a ligand that we class, like this one, as binding by three or more donors, the mean error was +6.2, with a standard deviation of 4.0. For the 22 with this case's charges, the mean error was +1.6, with a standard deviation of 1.7. For the 4 with this ion, the mean error was −0.1. For the 13 with this ligand, the mean error was +1.7, with a standard deviation of 2.1.", "scatter": "Independent searches of one solute's outer waters scatter by about 6 kJ/mol, which here is a standard deviation of about 1.3 in the value.", "log₁₀ K of binding": {"ωB97M-V": 10.3, "PBE0-D3(BJ)": 11.5, "r²SCAN-D4": 11.2}, "agreement": "The 3 methods agree in sign, and span 1.2, or 12% of ωB97M-V's value. They share the structures and the model of the water, whose errors aren't in that spread."}, {"model": "with no outer waters", "equation": "[Mn(H₂O)₆]³⁺ + C₄H₄O₆²⁻ ⇌ [Mn(C₄H₄O₆)(H₂O)₄]⁺ + 2 H₂O", "known_error": "Against 553 binding constants that were measured, or follow from measured constants, ωB97M-V's values with no outer waters were 9.3 powers of ten off on average (185% of their mean size), with a mean error of +9.3. The other methods' average misses were: PBE0-D3(BJ) 10.0, r²SCAN-D4 10.1, LC-ωPBE-D3(BJ) 10.4, CCSD(T) 9.1 (on 188). Between like-charged cases that differ only in the ion or the ligand, the 2741 changes were off by 121% of their measured mean size, and 93% of the 1754 of a power of ten or more had the right sign. Within one oxidation state, the 2708 changes were off by 120% of their measured mean size, and 93% of the 1736 of a power of ten or more had the right sign. The check of ωB97M-V, whose marks were 2 powers of ten, 50% and 85%, was missed. For the 80 with a ligand that we class, like this one, as binding by three or more donors, the mean error was +16.8, with a standard deviation of 9.9. For the 22 with this case's charges, the mean error was +14.4, with a standard deviation of 6.3. For the 4 with this ion, the mean error was +18.1. For the 13 with this ligand, the mean error was +6.7, with a standard deviation of 3.4.", "log₁₀ K of binding": {"ωB97M-V": 29.6, "PBE0-D3(BJ)": 30.2, "r²SCAN-D4": 31.3, "LC-ωPBE-D3(BJ)": 30.2}, "agreement": "The 4 methods agree in sign, and span 1.7, or 6% of ωB97M-V's value. They share the structures and the model of the water, whose errors aren't in that spread.", "in_another_continuum": {"ωB97M-V in C-PCM": 44.4}}], "free_energy's_parts_kJ_per_mol": {"ωB97M-V energy in a vacuum": -2447.4, "ωB97M-V SMD solvation": 2295.0, "B3LYP-D4 nuclear motion, with spin and symmetry": -16.5, "total with no outer waters": -168.9, "ωB97M-V change to the model with outer waters": 110.2, "total with 12 outer waters": -58.7}, "species": [{"species": "[Mn(H₂O)₆]³⁺", "spin": "quintet", "spins_tried": ["quintet"], "ωB97M-V_⟨S²⟩": 6.028, "coordination_number": 6, "shape": "octahedral", "bonds_to_the_centre": [{"donor": "H₂O", "B3LYP-D4_lengths_Å": [1.959, 1.96, 1.96, 1.968, 2.158, 2.159], "ωB97M-V_bond_orders": [0.37, 0.37, 0.37, 0.36, 0.2, 0.19]}], "ωB97M-V_charges_e": {"Mn": 1.8, "H₂O, on average": 0.2}, "ωB97M-V_spin_on_the_centre": 3.86, "most_positive_proton": {"on": "O", "ωB97M-V_charge_e": 0.467, "B3LYP-D4_bond_length_Å": 0.977}, "ωB97M-V_levels_eV": {"highest filled": -11.719, "lowest empty": -2.936}, "ωB97M-V_dipole_D": 3.14, "ωB97M-V_SMD_solvation_energy_kJ_per_mol": -1987.3, "B3LYP-D4_zero_point_energy_kJ_per_mol": 394.2, "symmetry_number": 24, "searched": {"relaxations by the learned potential": 264, "constitutions ranked by DFT": 7, "forms that DFT began to relax": 6}, "its_clusters_with_outer_waters": [{"hydrogen_bonds_given_to_the_outer_waters": 12, "hydrogen_bonds_taken_from_them": 2, "ωB97M-V_charge_on_them_e": 1.04, "B3LYP-D4_bonds_to_the_centre_Å": {"H₂O": [1.926, 1.937, 1.943, 1.98, 2.192, 2.28]}, "ωB97M-V_chemical_potential_less_that_with_no_outer_waters_kJ_per_mol": -107.9}, {"hydrogen_bonds_given_to_the_outer_waters": 11, "hydrogen_bonds_taken_from_them": 2, "ωB97M-V_charge_on_them_e": 0.99, "B3LYP-D4_bonds_to_the_centre_Å": {"H₂O": [1.933, 1.938, 1.944, 1.977, 2.217, 2.255]}, "ωB97M-V_chemical_potential_less_that_with_no_outer_waters_kJ_per_mol": -108.4}, {"hydrogen_bonds_given_to_the_outer_waters": 12, "hydrogen_bonds_taken_from_them": 1, "ωB97M-V_charge_on_them_e": 1.03, "B3LYP-D4_bonds_to_the_centre_Å": {"H₂O": [1.927, 1.945, 1.957, 1.99, 2.166, 2.262]}, "ωB97M-V_chemical_potential_less_that_with_no_outer_waters_kJ_per_mol": -102.8}]}, {"species": "C₄H₄O₆²⁻", "spin": "singlet", "the_ligands'_movable_protons_are_on": {"alcohol O": 2}, "most_positive_proton": {"on": "O", "ωB97M-V_charge_e": 0.388, "B3LYP-D4_bond_length_Å": 0.979}, "ωB97M-V_most_negative_donor's_charge_e": -0.76, "ωB97M-V_levels_eV": {"highest filled": -9.441, "lowest empty": 1.04}, "ωB97M-V_dipole_D": 1.06, "ωB97M-V_SMD_solvation_energy_kJ_per_mol": -818.2, "B3LYP-D4_zero_point_energy_kJ_per_mol": 233.3, "symmetry_number": 2, "searched": {"relaxations by the learned potential": 220, "constitutions ranked by DFT": 2, "forms that DFT began to relax": 2}, "its_clusters_with_outer_waters": [{"hydrogen_bonds_given_to_the_outer_waters": 0, "hydrogen_bonds_taken_from_them": 10, "ωB97M-V_charge_on_them_e": -0.6, "ωB97M-V_chemical_potential_less_that_with_no_outer_waters_kJ_per_mol": -13.2}, {"hydrogen_bonds_given_to_the_outer_waters": 0, "hydrogen_bonds_taken_from_them": 9, "ωB97M-V_charge_on_them_e": -0.59, "ωB97M-V_chemical_potential_less_that_with_no_outer_waters_kJ_per_mol": -13.2}, {"hydrogen_bonds_given_to_the_outer_waters": 0, "hydrogen_bonds_taken_from_them": 9, "ωB97M-V_charge_on_them_e": -0.6, "ωB97M-V_chemical_potential_less_that_with_no_outer_waters_kJ_per_mol": -10.6}]}, {"species": "[Mn(C₄H₄O₆)(H₂O)₄]⁺", "spin": "quintet", "spins_tried": ["quintet"], "ωB97M-V_⟨S²⟩": 6.054, "coordination_number": 6, "shape": "octahedral", "opposite_each_other": ["H₂O and H₂O", "H₂O and alcohol O of C₄H₄O₆", "H₂O and carboxyl O of C₄H₄O₆"], "bonds_to_the_centre": [{"donor": "alcohol O of C₄H₄O₆", "B3LYP-D4_lengths_Å": [1.815], "ωB97M-V_bond_orders": [0.7]}, {"donor": "carboxyl O of C₄H₄O₆", "B3LYP-D4_lengths_Å": [1.923], "ωB97M-V_bond_orders": [0.43]}, {"donor": "H₂O", "B3LYP-D4_lengths_Å": [2.03, 2.051, 2.237, 2.251], "ωB97M-V_bond_orders": [0.25, 0.24, 0.16, 0.15]}], "ωB97M-V_charges_e": {"Mn": 1.67, "C₄H₄O₆": -1.11, "H₂O, on average": 0.11}, "ωB97M-V_spin_on_the_centre": 3.88, "the_ligands'_movable_protons_are_on": {"alcohol O": 1, "carboxyl O": 1}, "most_positive_proton": {"on": "O", "ωB97M-V_charge_e": 0.45, "B3LYP-D4_bond_length_Å": 0.973}, "ωB97M-V_levels_eV": {"highest filled": -10.214, "lowest empty": -1.171}, "ωB97M-V_dipole_D": 22.11, "ωB97M-V_SMD_solvation_energy_kJ_per_mol": -448.9, "B3LYP-D4_zero_point_energy_kJ_per_mol": 503.4, "symmetry_number": 1, "searched": {"relaxations by the learned potential": 528, "constitutions ranked by DFT": 64, "forms that DFT began to relax": 18}, "other_forms": [{"form": "[Mn(C₄H₅O₆)(OH)(H₂O)₄]⁺", "spin": "quintet", "shape": "octahedral", "donors": {"carboxyl O of C₄H₅O₆": 1, "H₂O": 4, "OH": 1}, "the_ligands'_movable_protons_are_on": {"carboxyl O": 1, "alcohol O": 2}, "free_energy_above_it_with_no_outer_waters_kJ_per_mol": {"ωB97M-V": 27.5, "PBE0-D3(BJ)": 27.6, "r²SCAN-D4": 27.6, "LC-ωPBE-D3(BJ)": 32.4}}], "B3LYP-D4_harmonic_wavenumbers_cm⁻¹": "25i 33 37 53 77 92 102 110 120 129 144 155 160 167 187 209 218 235 275 284 303 308 322 337 353 366 404 420 451 468 472 504 522 538 547 594 603 660 672 679 688 784 836 870 899 910 994 1079 1140 1180 1211 1256 1297 1329 1336 1383 1387 1574 1576 1576 1603 1707 1757 3066 3076 3423 3688 3720 3723 3751 3786 3797 3798 3801 3829", "B3LYP-D4_atoms_Å": "Mn 0.000 0.000 0.000; O 0.752 -0.101 -1.767; C -0.028 0.298 -2.738; O 0.290 0.288 -3.918; C -1.399 0.782 -2.240; O -1.401 0.798 -0.834; C -2.511 -0.126 -2.796; O -2.204 -1.471 -2.491; C -3.853 0.346 -2.235; O -4.321 1.433 -2.511; O -4.440 -0.532 -1.432; H -1.570 1.799 -2.631; H -2.557 0.028 -3.887; O 1.151 1.879 0.457; O -0.921 0.270 1.813; O 1.568 -0.956 0.866; O -0.868 -2.053 -0.190; H -2.795 -2.071 -2.971; H -5.291 -0.172 -1.115; H 1.291 2.079 1.397; H 2.029 1.941 0.046; H -0.693 -0.360 2.519; H -1.893 0.313 1.785; H 1.402 -1.855 1.202; H 2.064 -0.482 1.556; H -1.462 -1.986 -0.976; H -1.435 -2.317 0.552", "its_clusters_with_outer_waters": [{"hydrogen_bonds_given_to_the_outer_waters": 8, "hydrogen_bonds_taken_from_them": 4, "ωB97M-V_charge_on_them_e": 0.51, "B3LYP-D4_bonds_to_the_centre_Å": {"alcohol O of C₄H₄O₆": [1.845], "carboxyl O of C₄H₄O₆": [1.92], "H₂O": [2.0, 2.006, 2.224, 2.35]}, "ωB97M-V_chemical_potential_less_that_with_no_outer_waters_kJ_per_mol": -26.5}], "the_first_cluster's_B3LYP-D4_atoms_Å": "Mn 0.000 0.000 0.000; O 0.785 -0.035 -1.752; C 0.012 0.360 -2.726; O 0.331 0.315 -3.908; C -1.335 0.918 -2.247; O -1.418 0.823 -0.845; C -2.512 0.190 -2.925; O -2.505 -1.162 -2.547; C -3.785 0.946 -2.544; O -3.995 2.076 -2.953; O -4.588 0.307 -1.716; H -1.370 1.975 -2.565; H -2.390 0.308 -4.015; O 0.866 1.973 0.553; O -0.907 -0.140 1.784; O 1.594 -0.934 0.767; O -0.926 -2.086 -0.560; H -3.214 -1.668 -3.032; H -5.229 0.960 -1.263; H 1.665 1.876 1.119; H 0.219 2.530 1.059; H -0.537 -0.863 2.345; H -1.914 -0.195 1.856; H 2.160 -1.485 0.120; H 1.373 -1.511 1.542; H -1.627 -1.840 -1.216; H -1.371 -2.534 0.175; O -5.797 2.091 -0.303; H -6.375 1.739 0.393; H -4.928 2.261 0.139; O -6.265 -2.969 -1.792; H -5.708 -2.672 -1.038; H -6.462 -3.901 -1.613; O -3.226 2.189 0.747; H -2.638 1.786 0.065; H -3.406 1.423 1.341; O -4.337 -0.895 4.561; H -5.040 -0.312 4.890; H -3.629 -0.815 5.220; O -1.022 3.458 1.840; H -1.007 3.306 2.797; H -1.866 3.046 1.528; O -4.459 -2.465 -3.803; H -4.188 -3.294 -4.226; H -5.132 -2.723 -3.123; O -3.494 -0.220 2.042; H -3.807 -0.462 2.948; H -3.897 -0.859 1.409; O 0.548 -2.150 2.925; H 0.234 -3.067 2.870; H 0.974 -2.071 3.793; O 3.001 -2.314 -0.902; H 3.563 -2.968 -0.458; H 2.304 -2.839 -1.379; O 0.888 -3.488 -2.101; H 0.195 -3.075 -1.533; H 0.781 -4.444 -1.983; O -4.422 -1.856 0.020; H -3.686 -2.473 -0.113; H -4.286 -1.157 -0.656; O 3.149 1.161 1.886; H 2.772 0.304 1.596; H 3.107 1.137 2.854"}], "run_times": ["a search by a learned potential (OrbMol-v2, with a cheap continuum), with single points by B3LYP-D4 in C-PCM water in PySCF, 2 runs (3 to 22 atoms): 18 to 271 s each on 8 vCPUs (AMD EPYC).", "relaxation of the likeliest forms by B3LYP-D4 in C-PCM water, in PySCF, 2 runs (14 to 22 atoms): 79 to 941 s each on 8 vCPUs (AMD EPYC).", "a search by a learned potential (OrbMol-v2, with a cheap continuum), with single points and forces by B3LYP-D4 in C-PCM water in PySCF (22 atoms): 179 s on 8 vCPUs (Intel Xeon).", "relaxation of the likeliest forms by B3LYP-D4 in C-PCM water, in PySCF (3 atoms): 17 s on 4 vCPUs (AMD EPYC).", "vibrations by B3LYP-D4 in C-PCM water, in PySCF (3 atoms): 5 s on 4 vCPUs (AMD EPYC).", "def2-TZVPD single points in PySCF, in four functionals in SMD water, and in ωB97M-V also in C-PCM and a vacuum, 5 runs (3 to 19 atoms): 11 to 633 s each on 4 vCPUs (AMD EPYC, Intel Xeon).", "vibrations by B3LYP-D4 in C-PCM water, in PySCF, 2 runs (14 to 19 atoms): 124 to 348 s each on 16 vCPUs (AMD EPYC, Intel Xeon).", "a search of outer waters by a learned potential (OrbMol-v2, with a cheap continuum), 7 runs (50 to 63 atoms): 849 to 1,431 s each on 32 vCPUs (AMD EPYC, Intel Xeon).", "relaxation with outer waters by B3LYP-D4 in C-PCM water, in PySCF, 6 runs (50 to 55 atoms): 909 to 1,236 s each on 16 vCPUs (AMD EPYC).", "vibrations with outer waters by B3LYP-D4 in C-PCM water, in PySCF, 21 runs (50 to 63 atoms): 1,319 to 5,362 s each on 32 vCPUs (AMD EPYC, Intel Xeon).", "def2-TZVPD single points in PySCF, in three functionals in SMD water, 6 runs (50 to 55 atoms): 1,059 to 1,653 s each on 16 vCPUs (AMD EPYC, Intel Xeon).", "a search by a learned potential (OrbMol-v2, with a cheap continuum), with single points by B3LYP-D4 in C-PCM water in PySCF (14 atoms): 129 s on 16 vCPUs (AMD EPYC).", "a search by a learned potential (OrbMol-v2, with a cheap continuum), with single points and forces by B3LYP-D4 in C-PCM water in PySCF (30 atoms): 1,290 s on 16 vCPUs (AMD EPYC).", "relaxation of the likeliest forms by B3LYP-D4 in C-PCM water, in PySCF, 2 runs (30 atoms): 1,510 to 1,773 s each on 16 vCPUs (AMD EPYC).", "a search by a learned potential (OrbMol-v2, with a cheap continuum and a closed-shell stand-in for the centre), with single points and forces by B3LYP-D4 in C-PCM water in PySCF (30 atoms): 1,810 s on 16 vCPUs (Intel Xeon).", "def2-TZVPD single points in PySCF, in four functionals in SMD water, and in ωB97M-V also in C-PCM and a vacuum, 4 runs (27 to 30 atoms): 1,062 to 1,668 s each on 8 vCPUs (AMD EPYC, Intel Xeon).", "vibrations by B3LYP-D4 in C-PCM water, in PySCF, 2 runs (27 to 30 atoms): 951 to 1,292 s each on 32 vCPUs (AMD EPYC).", "relaxation with outer waters by B3LYP-D4 in C-PCM water, in PySCF (63 atoms): 3,304 s on 32 vCPUs (Intel Xeon).", "def2-TZVPD single points in PySCF, in three functionals in SMD water (63 atoms): 1,844 s on 32 vCPUs (AMD EPYC)."]}